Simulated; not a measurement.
{"formula": "Sc6CS5", "space_group": "C2/m", "property": "relaxed structure and formation energy", "method": {"name": "r²SCAN", "program": "dft", "known_error": "On compounds other than oxides and halides in our tests, it missed measured formation enthalpies by 0.06 eV per atom and volumes by 1.6% on average. Its competing phases and elements may have used any of our builds. Put on one zero, their energies agreed within 0.13 meV per atom in nine of ten, but about one magnetic run in fifty ended in another state."}, "notes": ["A learned potential took the relaxation's first steps, and DFT finished it. No distortion of lower symmetry was looked for, except any that an order of spins or orbitals brings, so the crystal may be unstable against one.", "The hull is built from a list of measured and predicted phases of these elements, in the same method. Most of those were relaxed by a learned potential and then loosely by DFT, which in a few left the potential's cell as it was.", "In our tests the cohesive energies of 22 transition metals missed by 0.4 eV per atom on average, and a compound carries its elements' errors in proportion.", "The states at the Fermi level are averaged over about 0.1 eV.", "A label such as Sc1 counts that element's sites, in the structure's order.", "The formation energy is relative to hcp Sc (ferromagnetic in r²SCAN, unlike the real metal; the moments lower that metal by about 40 meV per Sc atom), graphite and orthorhombic S₈.", "Our list of phases has no other structure of this formula, so none was compared."], "structure": {"cell": {"a": 6.299, "b": 10.903, "c": 6.297, "beta": 109.45}, "sites": [["Sc", "4i", 0.2239, 0, 0.7721], ["Sc", "8j", 0.2254, 0.1501, 0.2264], ["C", "2a", 0, 0, 0], ["S", "2d", 0, 0.5, 0.5], ["S", "4g", 0, 0.3337, 0], ["S", "4h", 0, 0.1717, 0.5]], "relaxed_in": "r²SCAN", "before_relaxation": {"source": "a calculated one from the Alexandria database", "space_group": "C2/m", "cell": {"a": 6.315, "b": 10.918, "c": 6.312, "beta": 109.37}, "sites": [["Sc", "4i", 0.2238, 0, 0.7719], ["Sc", "8j", 0.2251, 0.15, 0.2258], ["C", "2a", 0, 0, 0], ["S", "2d", 0, 0.5, 0.5], ["S", "4g", 0, 0.3338, 0], ["S", "4h", 0, 0.1718, 0.5]]}}, "values": {"formation_energy_eV_per_atom": -1.96, "energy_above_hull_meV_per_atom": 0, "cohesive_energy_eV_per_atom": 5.84, "band_gap_eV": 0.0, "states_at_fermi_level_per_eV_per_atom": 0.41, "unenhanced_sommerfeld_coefficient_mJ_per_K2_per_mol_of_atoms": 0.97, "density_g_per_cm3": 3.6, "volume_Å3_per_atom": 16.99, "magnetic_order": "none", "dimensions_of_bonding": 3, "is_polar": false, "nearest_neighbours_Å": {"Sc–C": 2.32, "Sc–S": 2.58}, "neighbours": {"Sc1": "1 C at 2.32 Å, 5 S (2 at 2.59, 2 at 2.61 and 1 at 2.82 Å) and 12 Sc at 3.27 to 3.83 Å [ScCS₅ octahedron, angles 84 to 96°]", "Sc2": "1 C at 2.32 Å, 5 S (2 at 2.58, 2 at 2.59 and 1 at 2.78 Å) and 5 Sc (2 at 3.27, 2 at 3.29 and 1 at 3.68 Å) [ScCS₅ octahedron, angles 84 to 97°]", "C": "6 Sc at 2.32 Å", "S1": "6 Sc (4 at 2.58 and 2 at 2.82 Å)", "S2": "6 Sc at 2.59 Å", "S3": "6 Sc (2 at 2.58, 2 at 2.61 and 2 at 2.78 Å)"}, "lowest_mixture_of_other_formulas": [{"formula": "ScS", "space_group": "P6_3/mmc", "share_of_atoms": 0.5, "formation_energy_eV_per_atom": -2.123, "structure_is_by_analogy": true}, {"formula": "Sc3CS2", "space_group": "C2/m", "share_of_atoms": 0.5, "formation_energy_eV_per_atom": -1.777, "structure_is_by_analogy": true}], "energy_above_that_mixture_meV_per_atom": -11}, "notes_on_the_results": {"notes": ["Through its 1 C and 5 S, each Sc shares edges with 12 Sc, and corners with 6 Sc (Sc–C/S–Sc 170 to 180°).", "The relaxed crystal is itself among the listed phases, one from Alexandria.", "No lower state came from starting with parallel spins."]}, "run_times": {"relaxation_and_ground_state": ["The learned potential PET-MAD, first guess at the structure, which DFT may not use (12 atoms): 11 s on 4 vCPUs (AMD EPYC).", "r²SCAN single point, 2 runs (12 atoms): 13 s (180 k-points, light settings) and 19 s (60 k-points, spin-polarised) on 4 vCPUs (AMD EPYC).", "r²SCAN single point, 3 runs (12 atoms): from 10 s (180 k-points, spin-polarised, light settings) to 12 s (8×8×8 k-mesh) on 16 vCPUs (AMD EPYC), summing to 33 s.", "r²SCAN relaxation, 2 runs (12 atoms): 12 s (192 k-points, 5 steps) and 17 s (8×8×8 k-mesh, 4 steps) on 16 vCPUs (AMD EPYC).", "r²SCAN single point with band energies (12 atoms, 240 k-points, bands at 306 k-points): 16 s on 16 vCPUs (AMD EPYC).", "Together these used 24 vCPU-minutes."]}}